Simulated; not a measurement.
{"formula": "V3O7", "space_group": "C2/c", "property": "electronic permittivity and Born charges", "method": {"name": "HSE06 perturbation theory, with the ions held, on the structure from r²SCAN+U (U = 1 eV on V), in its magnetic order", "program": "dft", "known_error": "In our tests of HSE06 on 15 magnetic insulators, beside four in which it gave no value or didn't finish, the electronic permittivity was typically 6% from the measured one, and no crystal's mean error was much over 10%, except in two compounds of Eu, whose values were 20 and 51% too high."}, "notes": ["The indices and the reflectance, at normal incidence, hold well below the gap and above the vibrations, and the polarisability is by Clausius and Mossotti's relation. A single permittivity is a mean over directions, and the single index and the reflectance follow from the mean electronic permittivity. The principal indices are listed lowest first, and the birefringence is their spread.", "Tensors have x along a and y in the plane of a and b, and a Born tensor is that of the atom at its site's listed position, with a row for each direction of the field. An element's sites are numbered in the structure's order.", "The structure's stability wasn't tested in HSE06.", "The remaining notes are on the crystal's structure and ground state.", "r²SCAN+U can choose the wrong magnetic order, or give one to a crystal that really has none.", "A U can give moments to a compound with one d electron that really has none, as it does the metal SrVO₃, and VO₂, whose ions really pair."], "caution": "Some of these results are doubtful; see the notes after them.", "structure": {"cell": {"a": 22.075, "b": 3.654, "c": 18.294, "beta": 95.71}, "sites": [["V", "4e", 0, 0.1915, 0.25], ["V", "8f", 0.0315, 0.2514, 0.4445], ["V", "8f", 0.1614, 0.2544, 0.2542], ["V", "8f", 0.1702, 0.2454, 0.6241], ["V", "8f", 0.195, 0.186, 0.4404], ["O", "4e", 0, 0.7455, 0.25], ["O", "8f", 0.0026, 0.2481, 0.1405], ["O", "8f", 0.0238, 0.2501, 0.9744], ["O", "8f", 0.0891, 0.251, 0.2668], ["O", "8f", 0.1019, 0.2442, 0.5906], ["O", "8f", 0.1058, 0.2461, 0.4362], ["O", "8f", 0.1722, 0.2467, 0.7311], ["O", "8f", 0.183, 0.2536, 0.1529], ["O", "8f", 0.1929, 0.2603, 0.9396], ["O", "8f", 0.204, 0.2517, 0.3349], ["O", "8f", 0.2137, 0.2528, 0.5483]], "relaxed_in": "r²SCAN+U (U = 1 eV on V)", "starting_structure": "a calculated one from the Materials Project"}, "values": {"electronic_permittivity": 4.76, "refractive_index": 2.18, "principal_refractive_indices": [2.102, 2.18, 2.258], "birefringence": 0.156, "reflectance_below_the_gap": 0.138, "electronic_polarisability_Å3_per_formula_unit": 16.2, "electronic_permittivity_tensor": [[4.46, 0, -0.11], [0, 5.1, 0], [-0.11, 0, 4.71]], "born_charges_e": [{"site": "V1", "mean": 5.74, "tensor": [[5.18, 0, 0.96], [0, 6.39, 0], [-0.43, 0, 5.63]]}, {"site": "V2", "mean": 5.08, "tensor": [[4.84, -0.04, 0.05], [-0.01, 5.82, 0.03], [0.2, 0.04, 4.57]]}, {"site": "V3", "mean": 4.87, "tensor": [[4.09, 0.01, -0.1], [-0.04, 6.02, -0.02], [0.65, -0.04, 4.49]]}, {"site": "V4", "mean": 4.62, "tensor": [[3.86, 0.05, -1.34], [-0.01, 5.38, -0.06], [-0.57, -0.06, 4.63]]}, {"site": "V5", "mean": 5.51, "tensor": [[5.05, 0.01, 0.63], [0.05, 6.3, 0.01], [-0.49, 0.03, 5.19]]}, {"site": "O1", "mean": -2.51, "tensor": [[-1.2, 0, -0.18], [0, -5.13, 0], [0.12, 0, -1.21]]}, {"site": "O2", "mean": -2.04, "tensor": [[-0.93, 0.03, -0.97], [0.01, -0.78, 0.12], [-0.81, 0.13, -4.41]]}, {"site": "O3", "mean": -2.58, "tensor": [[-1.32, -0.03, 0.78], [-0.02, -4.77, 0.03], [0.77, 0.04, -1.64]]}, {"site": "O4", "mean": -1.86, "tensor": [[-4.22, -0.12, 0.14], [-0.1, -0.84, -0.01], [0.03, -0.01, -0.52]]}, {"site": "O5", "mean": -1.03, "tensor": [[-1.76, -0.01, -0.65], [-0.01, -0.58, 0.01], [-0.67, 0.01, -0.75]]}, {"site": "O6", "mean": -2.04, "tensor": [[-4.59, 0.16, 0.01], [0.14, -0.88, 0.01], [0.2, 0, -0.64]]}, {"site": "O7", "mean": -2.51, "tensor": [[-0.64, 0.02, 0.55], [0, -4.85, -0.01], [0.2, -0.03, -2.03]]}, {"site": "O8", "mean": -2.42, "tensor": [[-0.72, 0.01, 0.72], [-0.02, -4.4, -0.01], [0.32, -0.02, -2.14]]}, {"site": "O9", "mean": -2.5, "tensor": [[-1.17, -0.01, -0.11], [0, -5.13, 0], [0.15, 0.02, -1.19]]}, {"site": "O10", "mean": -2.08, "tensor": [[-1.3, 0.02, -1.08], [0, -0.9, 0.12], [-1.11, 0.18, -4.04]]}, {"site": "O11", "mean": -2.64, "tensor": [[-3.17, -0.19, 0.98], [-0.16, -1.0, -0.1], [1.28, -0.13, -3.74]]}]}, "ground_state": {"method": "r²SCAN+U", "program": "dft", "energy_above_hull_meV_per_atom": 1, "magnetic_order": "ferromagnetic", "kind_of_order_is_decided_in_this_method": false}, "notes_on_the_results": {"notes": ["Where the gap without exact exchange is narrow or closed, as it is here, HSE06's electronic permittivity can be far off.", "The remaining notes are on the crystal's structure and ground state.", "The magnetic order is undecided, since the lowest states are too close to rank with confidence.", "The gap depends on the order: in r²SCAN+U and on the same k-points, another state, with opposed spins and no net moment, has a gap that is 0.07 eV wider."]}, "run_times": {"this_property": ["HSE06 single point (60 atoms, 12 k-points, spin-polarised): 36 min on 16 vCPUs (AMD EPYC).", "HSE06 DFPT permittivity and Born charges with their ground state (60 atoms, 12 k-points, further k-points of its own for the field's response, spin-polarised): 41 min on 32 vCPUs (AMD EPYC).", "Together these used 32 vCPU-hours."]}}